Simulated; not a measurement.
{"formula": "Ca7SCl12", "space_group": "R-3", "property": "effective masses", "method": {"name": "r²SCAN+rVV10 without spin–orbit coupling or phonons, as the bare bands' conductivity masses, averaged over each edge's carriers at 300 K", "program": "The DFT code and BoltzTraP2 26.3.1", "known_error": "We have no test on bands as narrow as its holes', whose masses depend strongly on the functional, and whose real carriers often hop as small polarons, while in our tests the electrons' masses of 12 semiconductors were 8% off HSE06's."}, "notes": ["A carrier's mass is the harmonic mean over directions.", "The distance to the next band is the least at one k-point, among the states within 0.1 eV of the edge.", "Spin–orbit coupling splits a degenerate valence top, and can make the holes' density-of-states mass lighter.", "Coordinates of k are in the reciprocal axes of the conventional cell.", "The remaining notes are on the crystal's structure and ground state.", "The gap of a halide in r²SCAN+rVV10 is typically 25 to 35% too narrow, by our tests."], "values": {"electron_mass_mₑ": 0.98, "electron_masses_by_direction_mₑ": {"in the ab plane": 0.93, "along c": 1.1}, "electron_density_of_states_mass_mₑ": 2.3, "effective_density_of_conduction_states_at_300_K_per_cm3": 9e+19, "conduction_bottom_at": "zone-boundary point k = (0.5, 0.5, 0)", "distance_to_the_next_conduction_band_eV": 0.23, "hole_mass_mₑ": 5.1, "hole_masses_by_direction_mₑ": {"in the ab plane": 4.2, "along c": 9.6}, "hole_density_of_states_mass_mₑ": 12, "effective_density_of_valence_states_at_300_K_per_cm3": 1e+21, "valence_top_at": "Γ", "distance_to_the_next_valence_band_eV": 0.0}, "structure": {"cell": {"a": 14.154, "c": 9.823}, "sites": [["Ca", "3a", 0, 0, 0], ["Ca", "18f", 0.0398, 0.1816, 0.3314], ["S", "3b", 0, 0, 0.5], ["Cl", "18f", 0.0304, 0.584, 0.1559], ["Cl", "18f", 0.0394, 0.167, 0.8281]], "relaxed_in": "r²SCAN+rVV10", "starting_structure": "a calculated one from the Alexandria database"}, "ground_state": {"method": "r²SCAN+rVV10", "program": "dft", "energy_above_hull_meV_per_atom": 41, "magnetic_order": "none"}, "notes_on_the_results": {"notes": ["Two bands meet at the valence top, to within 5 meV."]}, "run_times": {"this_property": ["r²SCAN+rVV10 single point with band energies, 6 runs (20 atoms, 3×3×3 k-mesh): from 10 s (bands at 23 k-points) to 50 s (bands at 320 k-points) on 16 vCPUs (Intel Xeon), summing to 3.0 min.", "r²SCAN+rVV10 single point with band energies (20 atoms, 3×3×3 k-mesh, bands at 1 k-point): 12 s on 4 vCPUs (Intel Xeon).", "BoltzTraP2, band interpolation and Boltzmann transport (20 atoms, 6 bands, 500 irreducible k-points): 12 s on 4 vCPUs (AMD EPYC).", "Together these used 49 vCPU-minutes."]}}